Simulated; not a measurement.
{"formula": "Pd12PtSb3", "space_group": "P4/mmm", "property": "plasma frequency and Fermi velocity", "method": {"name": "r²SCAN", "program": "The DFT code and BoltzTraP2 26.3.1", "known_error": "In our tests on 28 metals, its plasma frequencies missed the measured ones by 13% in the median and were mostly too high, most of all in the magnets Fe and FeSn, at 1.7 and 2.6 times the measured."}, "notes": ["BoltzTraP2 interpolated the bands from 1309 irreducible k-points. The sums over the Fermi surface are at 300 K, without spin–orbit coupling. The plasma frequency is Drude's, unscreened. All electrons are taken to have one mean free path λ, which isn't calculated. Correlations that make electrons heavier are left out."], "values": {"plasma_frequency_eV": 2.38, "rms_fermi_velocity_1e5_m_per_s": 3.56, "resistivity_times_mean_free_path_1e-16_ohm_m2": 32.5, "lowest_plasma_frequency_eV": 2.04, "highest_plasma_frequency_eV": 2.54, "resistivity_times_mean_free_path_along_best_axis_1e-16_ohm_m2": 28.5, "resistivity_times_mean_free_path_along_worst_axis_1e-16_ohm_m2": 45.4}, "structure": {"cell": {"a": 3.99, "c": 16.019}, "sites": [["Pd", "1a", 0, 0, 0], ["Pd", "1b", 0, 0, 0.5], ["Pd", "2g", 0, 0, 0.2527], ["Pd", "4i", 0, 0.5, 0.1227], ["Pd", "4i", 0, 0.5, 0.3754], ["Pt", "1c", 0.5, 0.5, 0], ["Sb", "1d", 0.5, 0.5, 0.5], ["Sb", "2h", 0.5, 0.5, 0.2373]], "relaxed_in": "r²SCAN", "starting_structure": "a calculated one from the Alexandria database"}, "ground_state": {"method": "r²SCAN", "program": "dft", "energy_above_hull_meV_per_atom": 34, "magnetic_order": "none"}, "notes_on_the_results": {"notes": ["The plasma frequency is 2.54 eV in the ab plane and 2.04 along c, with a root mean square of 2.38. On their own k-mesh, these sums have 0.27 states per eV and atom at the Fermi level.", "The resistivity times λ is 28.5 × 10⁻¹⁶ Ω m² in the ab plane and 45.4 along c, with a harmonic mean of 32.5."]}, "run_times": {"this_property": ["r²SCAN single point with band energies, 11 runs (16 atoms, 196 k-points): from 12 s (bands at 40 k-points) to 80 s (bands at 320 k-points) on 16 vCPUs (Intel Xeon), summing to 8.5 min.", "BoltzTraP2, band interpolation and Boltzmann transport, 5 runs (16 atoms): from 2 s (16 bands, 40 irreducible k-points) to 12 s (16 bands, 1,309 irreducible k-points) on 4 vCPUs (AMD EPYC), summing to 22 s.", "Together these used 2.3 vCPU-hours."]}}